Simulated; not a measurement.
{"reaction": "AlMe2(OEt) → AlHMe2 + MeCHO", "what": "β-Hydride elimination from OEt in ethoxodimethylaluminium, in the gas", "ligands": {"Me": "methyl", "OEt": "ethoxo"}, "about": "Each species is calculated as one uncharged molecule in vacuum, in its lowest form found, whatever its form in a real solid, liquid or vapour. Molecules are chosen to fill series, and some have never been made.", "series": ["β-Hydride elimination from OEt in MMe2(OEt), in the gas", "β-Hydride elimination from X in AlMe2X, in the gas", "β-Hydride elimination from OEt in Al(OEt)Z2, in the gas"], "method": {"program": "The DFT code, in Gaussian basis sets, with all electrons and scalar relativity (X2C).", "structures": "Shapes, conformers and spins were searched with the learned potential OrbMol-v2. The lowest few of each spin were then relaxed in PBE0-D3(BJ), which also gave the harmonic vibrations. That used x2c-TZVPPall on C and H, and the energies' basis on other atoms.", "energies": "Single points on those structures, each with a search for lower electronic states, in x2c-TZVPPall (quadruple zeta from K on) with added diffuse functions, and with no counterpoise correction. Open shells are unrestricted, and so is a singlet where that lowers it. Each species has the spin that is lowest in ωB97M-V, which is the main method. ωB97M(2) is a double hybrid.", "CCSD(T)": "On restricted Hartree–Fock orbitals, in x2c-TZVPPall, plus MP2's change on going to x2c-QZVPPall with added diffuse functions. Hf to Hg instead have cc-pwCVTZ-PP and cc-pwCVQZ-PP, with core potentials. The valence is correlated, with any shells just under it, and the rest is frozen. It isn't extrapolated to a complete basis.", "thermal_terms": "An ideal gas at 1 bar, of rigid rotors with PBE0-D3(BJ)'s unscaled harmonic vibrations. The entropy of modes under about 100 cm⁻¹ is damped by Grimme's formula. Only one conformer counts, so entropies and free energies of floppy molecules are rough. All the methods share these terms, and the spin–orbit shift.", "charges_and_bond_orders": "Intrinsic charges and spin populations come from the DFT code's own form of intrinsic atomic orbitals, and bond orders are Wiberg–Mayer indices in similar orbitals.", "spin_orbit_coupling": "Only degenerate radicals' first-order lowering is counted, from their PBE0 orbitals, or for a free atom from the DFT code's built-in PBE atom."}, "check_against_measurements": "This kind of step is unchecked, as the check had no such case. On 16 measured enthalpies of reductive elimination (of H2, CH4, SiH4 or a halogen, mostly from groups 13 and 14), ωB97M-V is off by a mean of 11 kJ/mol (3.7%), and passes the marks that were set beforehand.", "check_of_the_search": "Of 139 random reactions that were searched again, with 2.5 times the effort and other random starts, 0 of 263 species and 2 of 32 saddles came out over 4 kJ/mol lower. The largest fall in a barrier was 41 kJ/mol (13%). The reaction enthalpies moved by a mean of 0.1 kJ/mol (0.04%). That leaves out 1 whose repeat hadn't ended.", "products_less_reactants": {"enthalpy_at_298_K_kJ_per_mol": {"ωB97M-V": 201.8, "PBE0-D3(BJ)": 205.0, "r²SCAN-D4": 205.6, "ωB97M(2)": 200.1, "CCSD(T)": 204.3}, "agreement": "The 5 values agree on its sign. They span 5 kJ/mol, or 3% of ωB97M-V's.", "its_parts_kJ_per_mol": {"ωB97M-V electronic energy": 223.4, "spin–orbit shift": 0.0, "PBE0-D3(BJ) zero-point energy": -23.7, "heating to 298 K": 2.1}, "PBE0-D3(BJ)_entropy_at_298_K_J_per_mol_K": 157, "ωB97M-V_Gibbs_energy_at_1_bar_kJ_per_mol": {"298 K": 155, "500 K": 121, "700 K": 87}, "D3(BJ)_dispersion's_part_of_PBE0's_value_kJ_per_mol": 8.0}, "barrier": {"path": "One step, in the reactant's spin, in which a hydrogen moves from the ligand's β carbon to the centre, through a four-membered ring. No other mechanism was searched, and one may be faster.", "search": "It's the lowest found in 16 tries with the learned potential OrbMol-v2, refined in PBE0-D3(BJ). Only the potential's own saddle, which lies close by, was followed downhill to both sides.", "check_against_measurements": "This reaction counts as unchecked, as the check had too few cases like it. A check on 9 measured activation energies (of β-hydride elimination from alkyls of B, Al and Ga, and of the decay of SiH4, Si2H6 and GeH4) missed its marks, as only 5 gave a saddle in PBE0. With ωB97M-V added for such saddles, 9 of the same cases give one, and ωB97M-V is off by a mean of 10 kJ/mol (6.3%), and most on Si2H6, whose saddle lies under its products. Its changes between like molecules are 83% off, and too few are clear for a verdict.", "notes": ["In enthalpy the saddle lies below the separate products, so parting those takes more than this barrier."], "from_the_separate_reactants_to_the_saddle_without_tunnelling": {"enthalpy_at_298_K_kJ_per_mol": {"ωB97M-V": 154.4, "PBE0-D3(BJ)": 152.1, "r²SCAN-D4": 143.5, "ωB97M(2)": 156.6, "CCSD(T)": 160.5}, "agreement": "The 5 values agree on its sign. They span 17 kJ/mol, or 11% of ωB97M-V's.", "its_parts_kJ_per_mol": {"ωB97M-V electronic energy": 172.2, "spin–orbit shift": 0.0, "PBE0-D3(BJ) zero-point energy": -16.4, "heating to 298 K": -1.4}, "PBE0-D3(BJ)_entropy_at_298_K_J_per_mol_K": -16, "ωB97M-V_Gibbs_energy_at_1_bar_kJ_per_mol": {"298 K": 159, "500 K": 160, "700 K": 161}, "D3(BJ)_dispersion's_part_of_PBE0's_value_kJ_per_mol": -1.1}, "saddle_in_PBE0-D3(BJ)": {"imaginary_wavenumber_cm⁻¹": 182, "breaking": [{"bond": "C–H", "length_Å": 2.219, "order": 0.09}, {"bond": "Al–O", "length_Å": 1.995, "order": 0.34}], "forming": [{"bond": "Al–H", "length_Å": 1.653, "order": 0.72}], "moving_hydrogen's_intrinsic_charge_e": -0.28, "centre's_intrinsic_charge_e": 1.0, "atoms_Å": "Al 0.000 0.000 0.000; C -1.715 0.211 -0.925; H -2.281 -0.723 -0.977; H -1.571 0.553 -1.955; H -2.349 0.951 -0.426; C 1.144 1.496 0.543; H 1.983 1.169 1.161; H 0.578 2.238 1.114; H 1.560 2.005 -0.332; C 0.977 -2.771 2.196; C -0.066 -2.024 1.464; O -0.395 -0.864 1.754; H 0.475 -3.496 2.847; H 1.584 -3.342 1.492; H 1.593 -2.106 2.796; H -0.653 -2.589 0.727; H 0.847 -1.349 -0.443"}}, "rates": {"method": "Transition-state theory for this one path, with no tunnelling or recrossing. It's capped where the step or its reverse would outrun the collisions of hard spheres 5 Å across. It's the forward rate alone, in the high-pressure limit, so a small molecule at a reactor's pressure can be far slower, and a surface far faster. The rates aren't checked against measurements, and an error of 10 kJ/mol changes one 8-fold at 300 °C. The methods share their entropies, whose error can be tenfold too, and isn't in the spread.", "200 °C": {"log10_of_the_rate_per_s": {"ωB97M-V": -4.7, "PBE0-D3(BJ)": -4.4, "r²SCAN-D4": -4.4, "ωB97M(2)": -4.9, "CCSD(T)": -5.4}, "spread_across_methods_in_powers_of_ten": 1.0, "in_ωB97M-V": {"set_by": "the saddle", "ΔH_kJ_per_mol": 155, "log10_of_the_prefactor_of_exp(−ΔH/RT)_per_s": 12.4}}, "300 °C": {"log10_of_the_rate_per_s": {"ωB97M-V": -1.5, "PBE0-D3(BJ)": -1.3, "r²SCAN-D4": -0.5, "ωB97M(2)": -1.7, "CCSD(T)": -2.1}, "spread_across_methods_in_powers_of_ten": 1.5, "in_ωB97M-V": {"set_by": "the saddle", "ΔH_kJ_per_mol": 155, "log10_of_the_prefactor_of_exp(−ΔH/RT)_per_s": 12.6}}, "400 °C": {"log10_of_the_rate_per_s": {"ωB97M-V": 0.7, "PBE0-D3(BJ)": 0.9, "r²SCAN-D4": 1.5, "ωB97M(2)": 0.5, "CCSD(T)": 0.2}, "spread_across_methods_in_powers_of_ten": 1.3, "in_ωB97M-V": {"set_by": "the saddle", "ΔH_kJ_per_mol": 155, "log10_of_the_prefactor_of_exp(−ΔH/RT)_per_s": 12.7}}}, "species": [{"species": "AlMe2(OEt)", "name": "ethoxodimethylaluminium", "formula": "C4H11AlO", "spin": "singlet", "starts_relaxed": {"by the learned potential": 32, "by DFT, until clearly higher": 3}, "in_PBE0-D3(BJ)": {"bonds_to_the_centre": [{"ligand": "Me", "count": 2, "distances_Å": {"Al–C": 1.944}, "bond_order": 0.83, "relaxed_force_constant_N_per_m": 237, "ligand's_intrinsic_charge_e": -0.38}, {"ligand": "OEt", "count": 1, "distances_Å": {"Al–O": 1.698}, "bond_order": 0.81, "relaxed_force_constant_N_per_m": 384, "ligand's_intrinsic_charge_e": -0.48}], "angles_degrees": {"C–Al–C": [125], "C–Al–O": [116, 119]}, "centre's_charge_e": {"intrinsic": 1.26, "Bader": 2.36}, "dipole_moment_D": 0.89, "highest_filled_level_eV": -7.48, "orbital_gap_eV": 7.05, "zero_point_energy_kJ_per_mol": 371.1, "entropy_at_298_K_J_per_mol_K": 421, "strongest_harmonic_infrared_bands_[cm⁻¹,km/mol]": [[722, 126], [775, 149], [1172, 72], [1203, 186], [1220, 109]], "atoms_Å": "Al 0.000 0.000 0.000; C -1.718 0.648 -0.639; H -2.530 -0.038 -0.391; H -1.709 0.762 -1.728; H -1.959 1.631 -0.226; C 1.596 1.105 0.202; H 2.518 0.519 0.186; H 1.574 1.639 1.158; H 1.667 1.868 -0.579; C 1.180 -2.446 2.394; C 1.116 -2.455 0.882; O 0.078 -1.648 0.402; H 0.225 -2.762 2.817; H 1.959 -3.121 2.754; H 1.403 -1.442 2.765; H 0.947 -3.478 0.526; H 2.085 -2.136 0.473"}}, {"species": "AlHMe2", "name": "hydridodimethylaluminium (DMAH)", "formula": "C2H7Al", "spin": "singlet", "starts_relaxed": {"by the learned potential": 16, "by DFT, until clearly higher": 1}, "in_PBE0-D3(BJ)": {"bonds_to_the_centre": [{"ligand": "H", "count": 1, "distances_Å": {"Al–H": 1.593}, "bond_order": 0.9, "relaxed_force_constant_N_per_m": 203, "ligand's_intrinsic_charge_e": -0.25}, {"ligand": "Me", "count": 2, "distances_Å": {"Al–C": 1.953}, "bond_order": 0.84, "relaxed_force_constant_N_per_m": 229, "ligand's_intrinsic_charge_e": -0.39}], "angles_degrees": {"C–Al–C": [121], "C–Al–H": [119, 120]}, "centre's_charge_e": {"intrinsic": 1.03, "Bader": 2.27}, "dipole_moment_D": 0.67, "highest_filled_level_eV": -7.76, "orbital_gap_eV": 6.87, "zero_point_energy_kJ_per_mol": 201.6, "entropy_at_298_K_J_per_mol_K": 316, "strongest_harmonic_infrared_bands_[cm⁻¹,km/mol]": [[710, 130], [740, 80], [776, 264], [1216, 54], [1884, 245]], "atoms_Å": "Al 0.000 0.000 0.000; H -1.112 -0.915 -0.681; C -0.494 1.126 1.518; H -1.527 1.475 1.458; H 0.158 1.996 1.629; H -0.413 0.551 2.447; C 1.837 -0.031 -0.665; H 2.546 -0.225 0.146; H 2.001 -0.779 -1.443; H 2.112 0.944 -1.080"}}, {"species": "MeCHO", "name": "acetaldehyde", "formula": "C2H4O", "smiles": "CC=O", "spin": "singlet"}], "run_times": ["search over shapes, conformers and spins, with the learned potential OrbMol-v2, 3 runs (7 to 17 atoms): 14 to 94 s each on 4 vCPUs (AMD EPYC).", "PBE0-D3(BJ) relaxations and vibrations, in the DFT code (17 atoms): 132 s on 8 vCPUs (AMD EPYC).", "single points in four functionals, with PBE0's charges and bond orders, in the DFT code, 2 runs (17 atoms): 65 to 68 s each on 8 vCPUs (AMD EPYC).", "PBE0-D3(BJ) relaxations and vibrations, in the DFT code, 2 runs (7 to 10 atoms): 19 to 23 s each on 4 vCPUs (AMD EPYC).", "single points in four functionals, with PBE0's charges and bond orders, in the DFT code, 2 runs (7 to 10 atoms): 18 to 32 s each on 4 vCPUs (AMD EPYC).", "CCSD(T) in a triple-zeta basis, and MP2 in a quadruple-zeta one, in the DFT code, 2 runs (17 atoms): 72 to 96 s each on 16 vCPUs (AMD EPYC).", "CCSD(T) in a triple-zeta basis, and MP2 in a quadruple-zeta one, in the DFT code (10 atoms): 8 s on 8 vCPUs (AMD EPYC).", "CCSD(T) in a triple-zeta basis, and MP2 in a quadruple-zeta one, in the DFT code (7 atoms): 10 s on 4 vCPUs (AMD EPYC).", "search for the saddle point, with the learned potential OrbMol-v2 (17 atoms): 136 s on 4 vCPUs (Intel Xeon).", "PBE0-D3(BJ) saddle search and vibrations, in the DFT code (17 atoms): 57 s on 8 vCPUs (AMD EPYC)."]}